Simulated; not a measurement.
{"formula": "RhNb3(PO4)6", "space_group": "R3", "property": "Seebeck coefficient against doping and temperature", "of": {"carriers": "holes"}, "method": {"name": "Boltzmann equation at a constant relaxation time, on r²SCAN's bands with spin–orbit coupling", "program": "The DFT code and BoltzTraP2 26.3.1", "known_error": "In our only tests with gaps over 1 eV in r²SCAN, on three oxides and TiCoSb, whose gaps reach 2.2 eV, it fell short of all 14 measured coefficients, typically by a third."}, "notes": ["Each mass is that of one parabolic band with as many holes and the same conductivity or Seebeck coefficient.", "The values without an axis are for grains of all orientations side by side.", "While one sign of carrier conducts, the coefficient depends on how the relaxation time changes with energy, and not on its length. The second set of values has scattering in proportion to the density of states, which in doped crystals missed measurements by more, nearly always falling short, and sometimes had the wrong sign.", "The highest power factor is sought among the dopings of 10¹⁷ to 10²¹ per cm³ that give the coefficient the carriers' own sign, and leave the Fermi level within 0.5 eV of the gap.", "Doping only moves the Fermi level in the static crystal's bands, which is crude at 10²¹ per cm³. Phonon drag and polarons are left out, and whether the crystal can be so doped or so heated isn't calculated.", "The remaining notes are on the crystal's structure and ground state.", "In our tests on compounds of Rh, Ir, Pd, Pt or Au with oxygen or a halogen, the gap in r²SCAN was typically 30 to 50% narrower than HSE06's, which may itself be too wide."], "caution": "Some of these results are doubtful; see the notes after them.", "structure": {"cell": {"a": 8.567, "c": 22.302}, "sites": [["Rh", "3a", 0, 0, 0.0021], ["Nb", "3a", 0, 0, 0.217], ["Nb", "3a", 0, 0, 0.4987], ["Nb", "3a", 0, 0, 0.7131], ["P", "9b", 0.0056, 0.2798, 0.1044], ["P", "9b", 0.0082, 0.7183, 0.6076], ["O", "9b", 0.001, 0.8131, 0.2661], ["O", "9b", 0.0073, 0.8185, 0.5504], ["O", "9b", 0.0586, 0.2168, 0.7595], ["O", "9b", 0.0746, 0.2202, 0.0524], ["O", "9b", 0.1466, 0.4786, 0.1162], ["O", "9b", 0.1588, 0.4743, 0.8293], ["O", "9b", 0.1774, 0.7163, 0.3271], ["O", "9b", 0.1909, 0.7384, 0.6143]], "relaxed_in": "r²SCAN", "starting_structure": "a guess, made by putting other elements into another crystal's structure, and relaxing or resizing it with learned potentials"}, "values": {"net_doping_per_cm3": [1e+18, 1e+19, 1e+20, 1e+21], "seebeck_coefficient_microvolt_per_K": {"300 K": [722, 524, 324, 105], "600 K": [753, 554, 355, null], "900 K": [708, 597, 399, null]}, "seebeck_coefficient_with_scattering_by_density_of_states_microvolt_per_K": {"300 K": [723, 524, 324, null], "600 K": [765, 566, null, null], "900 K": [null, null, null, null]}, "seebeck_coefficient_by_axis_microvolt_per_K": {"a": {"300 K": [null, null, null, null], "600 K": [null, null, null, null], "900 K": [null, null, null, null]}, "c": {"300 K": [null, null, null, null], "600 K": [null, null, null, null], "900 K": [null, null, null, null]}}, "conductivity_over_relaxation_time_1e18_per_ohm_m_s": {"300 K": [null, null, null, null], "600 K": [null, null, null, null], "900 K": [null, null, null, null]}, "conductivity_over_relaxation_time_by_axis_1e18_per_ohm_m_s": {"a": {"300 K": [null, null, null, null], "600 K": [null, null, null, null], "900 K": [null, null, null, null]}, "c": {"300 K": [null, null, null, null], "600 K": [null, null, null, null], "900 K": [null, null, null, null]}}, "undoped_seebeck_coefficient_microvolt_per_K": {"900 K": -1113}, "undoped_seebeck_coefficient_with_scattering_by_density_of_states_microvolt_per_K": {"900 K": null}, "undoped_seebeck_coefficient_by_axis_microvolt_per_K": {"a": {"900 K": null}, "c": {"900 K": null}}, "undoped_conductivity_over_relaxation_time_1e18_per_ohm_m_s": {"900 K": null}, "undoped_conductivity_over_relaxation_time_by_axis_1e18_per_ohm_m_s": {"a": {"900 K": null}, "c": {"900 K": null}}, "undoped_carriers_of_each_sign_per_cm3": {"900 K": 2e+16}, "fermi_level_below_the_valence_band_top_eV": {"300 K": [-0.21, -0.15, -0.09, -0.02], "600 K": [-0.42, -0.31, -0.19, -0.05], "900 K": [-0.65, -0.47, -0.29, -0.1]}, "conductivity_mass_in_electron_masses": {"300 K": [null, null, null, null], "600 K": [null, null, null, null], "900 K": [null, null, null, null]}, "seebeck_mass_in_electron_masses": {"300 K": [5.9, 5.9, 5.7, 3.8], "600 K": [3.7, 3.7, 3.7, null], "900 K": [null, null, null, null]}, "highest_power_factor_over_relaxation_time_1e10_W_per_m_K2_s": {"300 K": null, "600 K": null, "900 K": null}, "doping_at_that_power_factor_per_cm3": {"300 K": null, "600 K": null, "900 K": null}, "seebeck_coefficient_at_that_power_factor_microvolt_per_K": {"300 K": null, "600 K": null, "900 K": null}, "gap_of_these_bands_eV": 1.88}, "ground_state": {"method": "r²SCAN", "program": "dft", "energy_above_hull_meV_per_atom": 0, "magnetic_order": "none"}, "notes_on_the_results": {"notes": ["The undoped crystal's own electrons and holes change the coefficient by 10 μV/K or more up to 10¹⁸ per cm³ at 900 K, and the second set's often at heavier doping and lower temperature too. Those values hang on the gap, and on giving electrons and holes the same relaxation time. r²SCAN usually makes a gap too narrow. HSE06 gives these bands a gap of 3.23 eV.", "The holes are so heavy that they may hop rather than move in bands, which the calculation assumes.", "The bands have a gap of 1.88 eV, against a gap of 2.00 eV without spin–orbit coupling.", "Within 0.3 eV of their top, the valence bands have maxima at the zone-boundary point k = (0.5, 0, 0.5) (one valley, in one spin–orbit branch), at the zone-boundary point k = (0, 0, 1.5) (one valley, in one spin–orbit branch, 0.01 eV lower), at the zone-boundary point k = (0.5, 0, 0.5) (one valley, in one spin–orbit branch, 0.20 eV lower), at the zone-boundary point k = (0, 0.5, 1) (one valley, in one spin–orbit branch, 0.21 eV lower) and further off at other points. Here k is in the reciprocal axes of the conventional cell. Valleys with a barrier of under 15 meV between them count as one. Where the coupling parts the spins, a valley that is named for a point may lie beside it. Where two bands cross, the interpolation can make the crossing look like a valley.", "The sums count the calculated bands' states within 1.2 eV of the band edges, with BoltzTraP2's limit on the Fermi function's argument (fd._FD_XMAX) set to 60. For the second set, our script finds the mean squared velocity at each energy in bins of 0.005 meV, on up to eight randomly shifted k-meshes.", "BoltzTraP2 interpolated the bands from 21 k-points that symmetry leaves distinct, and misses further points near the edges by about 4 meV. As a check, the sums were repeated with those further points in the interpolation, with other random shifts. That changes the given tables of Seebeck coefficients and conductivities by 10% or less, with a coefficient's size taken as at least 86 μV/K and at most 500. Any that it changes by over 10%, or doesn't give, is null, as is an axis's coefficient wherever its conductivity is. So is any mass or power factor that rests on one, or itself changes by over 10%, or whose best doping isn't settled.", "The undoped values hang on the gap, and the coefficient above all on the assumption that electrons and holes have the same relaxation time. At 900 K they hold only for a perfect crystal, since a real one's defects can outnumber so few carriers. At 300 and 600 K so few carriers cross the gap that they aren't given."]}, "run_times": {"this_property": ["r²SCAN+SOC single point with band energies, 2 runs (34 atoms, 25 k-points): 52 s (bands at 18 k-points) and 2.1 min (bands at 39 k-points) on 16 vCPUs (Intel Xeon).", "BoltzTraP2, band interpolation and Boltzmann transport, 2 runs (34 atoms, 28 bands): 32 s (21 irreducible k-points) and 33 s (57 irreducible k-points) on 4 vCPUs (Intel Xeon).", "BoltzTraP2, band interpolation and search for valleys (34 atoms, 28 bands, 21 irreducible k-points): 2 s on 4 vCPUs (AMD EPYC).", "Together these used 51 vCPU-minutes."]}}